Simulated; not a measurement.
{"formula": "BaSrAg2Bi2", "space_group": "P-3m1", "property": "Bader charges", "method": {"name": "r²SCAN+rVV10, with Bader's analysis of the density", "program": "our DFT code", "known_error": "In our tests on over 100 crystals, our DFT code's and VASP's mean charges of an element differed by 0.01 e in the median, and by about 0.3 e at most, in perchlorates, where our DFT code's match a calculation with all the electrons."}, "notes": ["A Bader charge is not an oxidation state: in a salt it's usually smaller, and in an alloy it also counts how the atoms share the space.", "Our own script averages the atoms' charges, and gives any maximum of the density on a bond between two like atoms of a non-metal or metalloid to those atoms.", "Electrons between the atoms, as in an electride, count as an atom's unless the density has a maximum there.", "The values leave out spin–orbit coupling."], "caution": "The crystal's structure or ground state is in some doubt; see the notes after the results.", "values": {"mean_charges_e": {"Ba": 1.31, "Sr": 1.42, "Ag": -0.39, "Bi": -0.98}, "mean_basin_volumes_Å3": {"Ba": 29.1, "Sr": 20.5, "Ag": 27.2, "Bi": 40.9}}, "structure": {"cell": {"a": 4.919, "c": 8.874}, "sites": [["Ba", "1a", 0, 0, 0], ["Sr", "1b", 0, 0, 0.5], ["Ag", "2d", "1/3", "2/3", 0.2754], ["Bi", "2d", "1/3", "2/3", 0.7428]], "relaxed_in": "r²SCAN+rVV10", "starting_structure": "a calculated one from the Alexandria database"}, "ground_state": {"method": "r²SCAN+rVV10", "program": "our DFT code", "energy_above_hull_meV_per_atom": 0, "magnetic_order": "none"}, "notes_on_the_results": {"notes": ["The remaining notes are on the crystal's structure and ground state.", "The ground state's bands, in r²SCAN+rVV10, touch or overlap only slightly, and that functional can close a real gap."]}, "run_times": {"this_property": ["Our DFT code, r²SCAN+rVV10 single point with Bader charges (6 atoms, 576 k-points): 22 s on 4 vCPUs (AMD EPYC)."]}}